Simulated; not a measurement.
{"formula": "TaB2", "space_group": "P6/mmm", "property": "Bader charges", "method": {"name": "r²SCAN, with Bader's analysis of the density", "program": "our DFT code", "known_error": "In our tests on over 100 crystals, our DFT code's and VASP's mean charges of an element differed by 0.01 e in the median, and by about 0.3 e at most, in perchlorates, where our DFT code's match a calculation with all the electrons."}, "notes": ["A Bader charge is not an oxidation state: in a salt it's usually smaller, and in an alloy it also counts how the atoms share the space.", "Our own script averages the atoms' charges, and gives any maximum of the density on a bond between two like atoms of a non-metal or metalloid to those atoms.", "Electrons between the atoms, as in an electride, count as an atom's unless the density has a maximum there.", "The values leave out spin–orbit coupling."], "structure": {"cell": {"a": 3.09, "c": 3.306}, "sites": [["Ta", "1a", 0, 0, 0], ["B", "2d", "1/3", "2/3", 0.5]], "relaxed_in": "r²SCAN", "starting_structure": "a measured one from the Crystallography Open Database"}, "values": {"mean_charges_e": {"Ta": 1.53, "B": -0.76}, "mean_basin_volumes_Å3": {"Ta": 11.3, "B": 8.0}}, "ground_state": {"method": "r²SCAN", "program": "our DFT code", "energy_above_hull_meV_per_atom": 64, "magnetic_order": "none"}, "run_times": {"this_property": ["Our DFT code, r²SCAN single point with Bader charges (3 atoms, 8,820 k-points): 9 s on 4 vCPUs (Intel Xeon)."]}}